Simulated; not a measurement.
{"material": "perovskite SrTiO₃ with 1 La for Sr and 1 Al for Ti in 4 formula units, in the lowest arrangement found, as a (001) film clamped to the lattice of SrMoO₃", "wanted": "its permittivity, soft modes and gap, as a capacitor's dielectric", "series": ["perovskite SrTiO₃ with 1 La for Sr and 1 Al for Ti in 4 formula units, in the lowest arrangement found, as a (001) film clamped to the lattice of an electrode: the electrode changes"], "method": "Plane-wave PAW DFT in VASP 6.6.1 (a patched build, r10), at 0 K and without spin, in a neutral periodic cell, Sr₃LaTi₃AlO₁₂. It has a cutoff of 600 eV, mostly the GW potentials, a correction for Pulay stress, and 16 k-points, moved a quarter of a step off Γ. The learned potential PET-MAD searched for distortions from 33 shaken starts, and PBEsol relaxed its lowest 3 minima and went on from the lowest. As the cell repeats, its added La and Al atoms form endless rows of sites under 4 Å apart. Each functional relaxed the atoms and the lattice itself, and went on downhill wherever a vibration at Γ was unstable, alone or with a strain, whose stiffness was taken from the learned potential. So only distortions with this cell's period were tried. The film is a bulk cell with no surfaces, which can stretch and shear out of its plane. Its strain is counted from the stress-free cell's lattice in the same functional, made cubic at its own volume, and is positive in tension. The electrode gives only its lattice, which is relaxed in that functional without spin. The misfit is between the two crystals' lattices, each averaged to its ideal phase's symmetry. Force constants are by central differences: along all 57 directions in PBEsol, and along the soft and polar ones (13 in r²SCAN+rVV10 and 16 in the LDA) in the others, with PBEsol's between the rest. Optical permittivities and Born charges are by perturbation theory, which VASP doesn't have for meta-GGAs. So each permittivity that is labelled r²SCAN+rVV10 has that functional's structure and forces, but PBEsol's optical part and Born charges on that structure. For fields of 1 MV/cm, the atoms are relaxed at fixed strain under the field's forces on their zero-field Born charges, with the symmetry that the field leaves. Gaps are on a finer mesh through Γ. A hybrid's is for the r²SCAN+rVV10 structure, as PBEsol's gap there plus the hybrid's change from it on a coarse mesh. The dielectric-dependent hybrid is PBE0 with its share of exact exchange set to 1 over PBEsol's mean optical permittivity there.", "definitions": "Permittivities are relative and at fixed strain, for one domain with classical ions at 0 K, and have no part from moving walls, hopping defects or carriers. a, b and c are the conventional axes of the ideal perovskite structure, as this cell deforms them. Where it shears them, values along a, b and c are along the three perpendicular directions that lie nearest to them. A mean is a third of the trace. A numerical range is for every force constant being 0.1 eV/Å² stiffer or softer, and a permittivity is given as over a value where a direction that carries a dipole is too flat to resolve. The permittivity between two fields is the change in electric displacement over the change in field, each applied to the relaxed cell. An axis's soft mode is the lowest transverse vibration that gives at least a tenth of the ions' permittivity along it, or else the one that gives most. Where several give about a tenth, a slight change in the forces can change which that is. Even with no strain, a film's plane can split equal vibrations, and so their share. A negative frequency is an imaginary one. A polar distortion is one that allows a polarisation which the ions on their ideal sites wouldn't, and may be only a dopant's off-centring. Shifts are from the nearest ideal sites, less the anions' mean shift. Their polarisation has no part from the electrons, and includes that of the atoms that move around a dopant or vacancy, which isn't ferroelectricity. Space groups hold within 0.012 Å, and coordinations are Hoppe's effective ones. A cell's framework is the bonds of the cations on Ti's sites, up to 1.3 times each one's mean length. The cell counts as its phase while it keeps most of the ideal framework's bonds, gains few others, and keeps roughly its shape, so it may be tilted, distorted, or rebuilt around a dopant.", "known_errors": ["Against measurements, where the first method is judged by marks that were set beforehand. In these checks alone, a cell with any polar distortion counts as having a 1/ε of 0, since none of the measured crystals is ferroelectric.", "1/ε of titanates and KTaO₃ at room temperature, in r²SCAN+rVV10, PBEsol and the LDA: 5 values are off by a mean 46%, 61% and 32%, or with signs −43%, −61% and −12% (mark 20%). That misses. Scored again afterwards, with each polar cell's own permittivity: 5 values are off by a mean 36%, 42% and 32%, or with signs −33%, −41% and −12%.", "1/ε of rutile, titanates and BaZrO₃ under 50 K, in r²SCAN+rVV10, PBEsol and the LDA: 6 values are off by a mean 32%, 49% and 31%, or with signs −27%, −49% and −2.7% (mark 20%). That misses.", "1/ε between undoped oxides or their axes, in r²SCAN+rVV10, PBEsol and the LDA: 20 changes are off by 23%, 24% and 26% of their mean size (mark 50%); the sign is right in 20, 20 and 20 of 20 (mark 80%). That passes. Scored again afterwards, with each polar cell's own permittivity: 20 changes are off by 24%, 26% and 26% of their mean size; the sign is right in 20, 19 and 20 of 20.", "1/ε with doping or alloying, in rutile, perovskites and MgO, where Al in rutile has only a sign, in r²SCAN+rVV10, PBEsol and the LDA: 7 changes are off by 132%, 122% and 136% of their mean size (mark 50%); the sign is right in 8, 5 and 7 of 10 (mark 80%). That misses. Scored again afterwards, with each polar cell's own permittivity: 7 changes are off by 62%, 72% and 63% of their mean size; the sign is right in 8, 6 and 7 of 10.", "Whether a crystal, alloy or strained film is ferroelectric when cold, in r²SCAN+rVV10, PBEsol and the LDA: it's right in 17, 15 and 17 of 19 (mark 80%). That passes.", "Anatase's soft mode under strain, with no measurement on strained rutile, in r²SCAN+rVV10, PBEsol and the LDA: 3 changes are off by 113%, 121% and 62% of their mean size (mark 50%); the sign is right in 3, 3 and 3 of 3 (mark 100%). That misses.", "SrTiO₃'s permittivity between ±1 MV/cm at room temperature, from a fit that is probably extrapolated, and which of two directions in rutile a field lowers more, in r²SCAN+rVV10, PBEsol and the LDA: 1 value is off by 39%, 54% and 17%, or with signs 39%, 54% and 17% (mark 30%); the sign is right in 1, 1 and 1 of 1 (mark 100%). That misses.", "Undoped oxides' soft modes at room temperature, in r²SCAN+rVV10, PBEsol and the LDA: 11 values are off by a mean 17%, 27% and 15%, or with signs −14%, −27% and −9% (mark 15%). That misses.", "Lattice constants from rutile to RuO₂, IrO₂ and SnO₂, in r²SCAN+rVV10, PBEsol and the LDA: 6 changes are off by 10%, 17% and 16% of their mean size (mark 20%); the sign is right in 6, 6 and 6 of 6 (mark 100%). That passes.", "Undoped oxides' lattice constants at room temperature, in r²SCAN+rVV10, PBEsol and the LDA: 12 values are off by a mean 0.2%, 0.3% and 1.2%, or with signs −0.2%, −0.3% and −1.2% (mark 0.5%). That passes.", "Undoped oxides' optical permittivity, which for the first method is PBEsol's on its structure, in r²SCAN+rVV10, PBEsol and the LDA: 7 values are off by a mean 15%, 16% and 15%, or with signs 15%, 16% and 15% (mark 10%). That misses.", "Undoped oxides' gaps, mostly optical ones, in HSE06, the dielectric-dependent hybrid, r²SCAN+rVV10, PBEsol and the LDA: 18 values are off by a mean 8%, 6%, 29%, 42% and 40%, or with signs −2.6%, 3.0%, −29%, −42% and −40% (mark 10%); 11 changes are off by 38%, 20%, 38%, 48% and 43% of their mean size (mark 50%); the sign is right in 10, 11, 10, 9 and 10 of 11 (mark 80%). That passes.", "Undoped SrTiO₃ is slightly ferroelectric here in r²SCAN+rVV10 and PBEsol, but not in the LDA, so a change that undoes this can raise its permittivity. The real crystal isn't polar even when cold, because of its ions' quantum motion, which is left out here.", "A ferroelectric cell's permittivity is that of one frozen domain. So a dopant or strain that makes it more polar can lower it here, and yet raise it at room temperature, by bringing the Curie point nearer. No such permittivity has a check against measurements.", "A finer k-mesh moved a soft mode's force constant by up to 0.1 eV/Å² in rutile, anatase and SrTiO₃, which is about 3% of a permittivity of 100, and 30% of one of 1,000. Equivalent axes can differ by as much. Four cases were repeated whole on finer meshes, which moved their gaps by under 1%.", "In the first 63 repeats in Quantum ESPRESSO, with other potentials, PBEsol's 1/ε differed by a median 3%. Soft crystals differed more: KTaO₃'s permittivity was about 330 here and 2,500 there, and BaO's 109 and 75.", "A doped cell is one arrangement, and not an average over them. So the arrangement, and the cell's shape, can decide the sign of a change, and of a trend with the share.", "The learned potential slightly favours polar forms. Of the first 135 cells that were searched again from another seed, two ended lower, by 1 and 4 meV per formula unit. "], "doubts": ["Some of these results are doubtful; see the notes after them."], "static_permittivity_normal_to_the_film": {"r²SCAN+rVV10": 48.0, "PBEsol": 52.6, "LDA": 46.8}, "static_permittivity_along_a_b_c": {"r²SCAN+rVV10": [113, 113, 48.0], "PBEsol": [109, 93.3, 52.6], "LDA": [152, 147, 46.8]}, "mean_static_permittivity": {"r²SCAN+rVV10": 91.4, "PBEsol": 84.9, "LDA": 115}, "principal_static_permittivities": {"r²SCAN+rVV10": [47.1, 110, 117], "PBEsol": [50.6, 92.1, 112], "LDA": [46.1, 121, 178]}, "optical_permittivity_along_a_b_c": {"PBEsol on the r²SCAN+rVV10 structure": [5.58, 5.56, 5.7], "PBEsol": [5.55, 5.52, 5.65], "LDA": [5.66, 5.59, 5.7]}, "normal to the film": {"static_permittivity's_numerical_range": {"r²SCAN+rVV10": [46.6, 51.3], "PBEsol": [50.6, 61.1], "LDA": [45.5, 49.8]}, "permittivity_between_fields_of_±1_MV_per_cm": {"r²SCAN+rVV10": 47.8, "PBEsol": 52.4, "LDA": 46.6}, "polarisation_gained_in_each_field_uC_per_cm2": {"r²SCAN+rVV10": [4.17, 4.13], "PBEsol": [4.64, 4.47], "LDA": [4.06, 4.01]}, "energy_stored_in_each_field_J_per_cm3": {"r²SCAN+rVV10": [2.07, 2.06], "PBEsol": [2.33, 2.21], "LDA": [2.03, 1.99]}}, "soft_mode_along_a_b_c_per_cm": {"r²SCAN+rVV10": [41, 85, 137], "PBEsol": [43, 118, 132], "LDA": [36, 87, 139]}, "its_share_of_the_ions'_permittivity": {"r²SCAN+rVV10": [0.25, 0.2, 0.19], "PBEsol": [0.44, 0.19, 0.21], "LDA": [0.38, 0.31, 0.17]}, "the_cell's_lowest_and_highest_optical_vibration_per_cm": {"PBEsol": [43, 800]}, "gap_eV": {"r²SCAN+rVV10": 2.51, "PBEsol": 2.23, "LDA": 2.06, "HSE06": 3.64, "dielectric-dependent hybrid": 3.73}, "dielectric-dependent_hybrid's_share_of_exact_exchange": 0.178, "space_group": {"r²SCAN+rVV10": "P1, with a polar distortion", "PBEsol": "P1, with a polar distortion", "LDA": "P1, with a polar distortion"}, "a_b_c_A": {"r²SCAN+rVV10": [3.961, 3.961, 3.804], "PBEsol": [3.951, 3.951, 3.801], "LDA": [3.919, 3.919, 3.764]}, "angles_deg": {"r²SCAN+rVV10": [90.0, 90.0, 90.0], "PBEsol": [90.0, 90.1, 90.0], "LDA": [90.0, 90.1, 90.0]}, "volume_per_formula_unit_A3": {"r²SCAN+rVV10": 59.68, "PBEsol": 59.33, "LDA": 57.82}, "mean_polar_shift_of_Ti_along_a_b_c_A": {"r²SCAN+rVV10": [-0.07, 0.053, -0.005], "PBEsol": [-0.077, 0.06, -0.006], "LDA": [-0.048, 0.04, -0.006]}, "polarisation_of_the_ions'_shifts_by_formal_charges_uC_per_cm2": {"r²SCAN+rVV10": 12.1, "PBEsol": 14.0, "LDA": 9.1}, "mean_angle_at_the_anions_that_join_octahedra_deg": {"r²SCAN+rVV10": 169.5, "PBEsol": 167.7, "LDA": 168.2}, "as_a_film": {"normal_along_a_b_c": [0.0, 0.0, 1.0], "electrode's_a_A": {"r²SCAN+rVV10": [3.961], "PBEsol": [3.951], "LDA": [3.919]}, "strain_of_a_that_sets_the_plane_percent": {"r²SCAN+rVV10": [2.48], "PBEsol": [2.37], "LDA": [2.45]}, "mean_stress_in_the_plane_GPa": {"r²SCAN+rVV10": 7.3, "PBEsol": 6.5, "LDA": 7.7}, "energy_over_the_stress-free_cell_meV_per_formula_unit": {"r²SCAN+rVV10": 79.2, "PBEsol": 66.5, "LDA": 79.3}}, "what_explains_them_in_r²SCAN+rVV10": {"by_element": {"Sr": {"mean_bond_A": 2.745, "shortest_bond_A": 2.595, "coordination": 11.3, "largest_shift_A": 0.08, "mean_PBEsol_born_charge_along_a_b_c_e": [2.61, 2.59, 2.57]}, "La": {"mean_bond_A": 2.677, "shortest_bond_A": 2.541, "coordination": 10.6, "largest_shift_A": 0.13, "mean_PBEsol_born_charge_along_a_b_c_e": [4.33, 4.25, 4.1]}, "Ti": {"mean_bond_A": 1.954, "shortest_bond_A": 1.887, "coordination": 5.8, "largest_shift_A": 0.11, "mean_PBEsol_born_charge_along_a_b_c_e": [6.05, 6.06, 6.62]}, "Al": {"mean_bond_A": 1.943, "shortest_bond_A": 1.892, "coordination": 5.9, "largest_shift_A": 0.04, "mean_PBEsol_born_charge_along_a_b_c_e": [3.91, 3.94, 3.98]}, "O": {"largest_shift_A": 0.24, "mean_PBEsol_born_charge_along_a_b_c_e": [-2.85, -2.85, -2.97]}}, "framework's_bonds": {"ideal": 24, "lost": 0, "new": 0}, "valence_edge": {"over_the_mean_potential_at_the_oxygen_cores_eV": 122.12, "elements'_shares": {"O": 0.97}}, "conduction_edge": {"over_the_mean_potential_at_the_oxygen_cores_eV": 124.62, "elements'_shares": {"Ti": 0.9, "O": 0.07}}}, "changes": {"from": "perovskite SrTiO₃ with 1 La for Sr and 1 Al for Ti in 4 formula units, in the lowest arrangement found, as a (001) film at 0% biaxial strain", "1000 over the static permittivity normal to the film": {"r²SCAN+rVV10": 4.4, "PBEsol": 4.0, "LDA": 2.9, "methods_agree_on_the_sign": "yes"}, "1000 over the mean static permittivity": {"r²SCAN+rVV10": 4.5, "PBEsol": 3.1, "LDA": -1.6, "methods_agree_on_the_sign": "no"}, "the permittivity between fields of ±1 MV/cm normal to the film": {"r²SCAN+rVV10": -12.2, "PBEsol": -13.0, "LDA": -7.2, "methods_agree_on_the_sign": "yes"}, "the gap, in eV": {"r²SCAN+rVV10": 0.15, "PBEsol": 0.19, "LDA": 0.04, "HSE06": 0.15, "dielectric-dependent hybrid": 0.17, "methods_agree_on_the_sign": "yes"}}, "second_code": {"method": "PBEsol in Quantum ESPRESSO 7.5, with PseudoDojo's norm-conserving potentials at 100 Ry, on VASP's PBEsol structure and k-points. It has its own optical permittivity, Born charges and forces, with the ions free only along VASP's responses to fields. A negative inverse means that this structure is unstable there.", "1000_over_each_principal_static_permittivity": {"VASP": [8.9, 10.9, 19.8], "Quantum ESPRESSO": [8.8, 11.2, 20.2]}, "mean_optical_permittivity": {"VASP": 5.57, "Quantum ESPRESSO": 5.51}, "its_pressure_less_VASP's_GPa": -0.5}, "a_further_search": "A search three times as long as the first, from another seed, ended no more than 0.5 meV per formula unit lower in PBEsol.", "r²SCAN+rVV10_structure": {"cell_A": [[3.961, 3.961, 0.0], [3.961, -3.961, 0.0], [0.005, -0.003, -7.608]], "fractional_positions": {"Sr": "0.9990 0.9950 0.4946; 0.0008 0.9976 0.0084; 0.5030 0.4942 0.0050", "La": "0.4956 0.4863 0.4898", "Ti": "0.0001 0.4877 0.7532; 0.4978 0.9859 0.7505; 0.4972 0.9952 0.2484", "Al": "0.9997 0.4977 0.2502", "O": "0.0422 0.4992 0.4972; 0.9701 0.5110 0.0026; 0.2576 0.2639 0.7673; 0.4665 0.0198 0.5007; 0.2510 0.2542 0.2342; 0.5378 0.9988 0.9989; 0.2451 0.7636 0.7612; 0.2536 0.7483 0.2412; 0.7536 0.2529 0.7311; 0.7351 0.7440 0.7224; 0.7482 0.2586 0.2686; 0.7459 0.7461 0.2746"}}, "notes_on_the_results": {"doubts": ["The dopants have one of several orientations to the film, the same at every strain. In the stress-free cell, PBEsol's permittivity is 68.8 normal to this plane, and 68.8 to 189 over the planes that are equivalent without dopants or distortions.", "In r²SCAN+rVV10, PBEsol and the LDA the cell is polar, so its permittivity may be a frozen ferroelectric's, and far from that at room temperature."]}, "run_times": ["a search with the learned potential PET-MAD, 4 runs (20 atoms): 77 to 228 s each on 16 vCPUs (AMD EPYC, Intel Xeon).", "PBEsol permittivity and Born charges by perturbation theory in Quantum ESPRESSO (20 atoms): 2,457 s on 16 vCPUs (AMD EPYC).", "PBEsol forces on displaced atoms in Quantum ESPRESSO, 3 runs (20 atoms): 383 to 490 s each on 16 vCPUs (AMD EPYC)."]}